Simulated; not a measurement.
{"formula": "KHgBr2Cl", "space_group": "P2_1/m", "property": "relaxed structure and formation energy", "method": {"name": "r²SCAN+rVV10", "program": "dft", "known_error": "On layered crystals in our tests, it missed measured formation enthalpies by 0.08 eV per atom and volumes by 1.9% on average. Its competing phases and elements may have used any of our builds. Put on one zero, their energies agreed within 0.13 meV per atom in nine of ten, but about one magnetic run in fifty ended in another state."}, "notes": ["The values with spin–orbit coupling rest on a further run, with no atom moved. All the others leave it out.", "The hull is built from a list of measured and predicted phases of these elements, in the same method. Most of those were relaxed by a learned potential and then loosely by DFT, which in a few left the potential's cell as it was.", "A label such as Br1 counts that element's sites, in the structure's order.", "The formation energy is relative to bcc K, solid Hg, solid Br₂ and Cl₂ molecules.", "Our list of phases has no other structure of this formula, so none was compared.", "The gap of a halide in r²SCAN+rVV10 is typically 25 to 35% too narrow, by our tests."], "structure": {"cell": {"a": 8.171, "b": 4.473, "c": 8.861, "beta": 103.49}, "sites": [["K", "2e", 0.2183, 0.25, 0.3165], ["Hg", "2e", 0.3382, 0.25, 0.8064], ["Br", "2e", 0.6533, 0.25, 0.9108], ["Br", "2e", 0.6614, 0.25, 0.4051], ["Cl", "2e", 0.0449, 0.25, 0.8045]], "relaxed_in": "r²SCAN+rVV10", "before_relaxation": {"source": "a calculated one from the Alexandria database", "space_group": "P2_1/m", "cell": {"a": 8.242, "b": 4.576, "c": 9.607, "beta": 104.19}, "sites": [["K", "2e", 0.2246, 0.25, 0.3193], ["Hg", "2e", 0.3383, 0.25, 0.7894], ["Br", "2e", 0.6509, 0.25, 0.9011], ["Br", "2e", 0.6637, 0.25, 0.407], ["Cl", "2e", 0.0461, 0.25, 0.7915]]}}, "values": {"formation_energy_eV_per_atom": -1.226, "energy_above_hull_meV_per_atom": 17, "cohesive_energy_eV_per_atom": 2.41, "band_gap_eV": 2.62, "gap_is_direct": false, "least_direct_gap_eV": 2.86, "density_g_per_cm3": 4.59, "volume_Å3_per_atom": 31.49, "magnetic_order": "none", "formation_energy_with_spin_orbit_eV_per_atom": -1.223, "band_gap_with_spin_orbit_eV": 2.57, "least_direct_gap_with_spin_orbit_eV": 2.81, "dimensions_of_bonding": 2, "is_polar": false, "nearest_neighbours_Å": {"Hg–Cl": 2.39, "Hg–Br": 2.52, "K–Cl": 3.11}, "neighbours": {"K": "2 Cl at 3.11 Å and 5 Br (2 at 3.30, 2 at 3.34 and 1 at 3.52 Å)", "Hg": "1 Cl at 2.39 Å and 5 Br (1 at 2.52, 2 at 2.92 and 2 at 3.35 Å)", "Br1": "3 Hg (1 at 2.52 and 2 at 3.35 Å) and 2 K at 3.34 Å", "Br2": "2 Hg at 2.92 Å (100° apart) and 3 K (2 at 3.30 and 1 at 3.52 Å)", "Cl": "1 Hg at 2.39 Å and 2 K at 3.11 Å"}, "lowest_mixture_of_other_formulas": [{"formula": "KHgBr3", "space_group": "Pnma", "share_of_atoms": 0.667, "formation_energy_eV_per_atom": -1.136, "structure_is_by_analogy": true}, {"formula": "KHgCl3", "space_group": "Pnma", "share_of_atoms": 0.333, "formation_energy_eV_per_atom": -1.458, "structure_is_by_analogy": true}], "energy_above_that_mixture_meV_per_atom": 17}, "notes_on_the_results": {"notes": ["DFT reaches this structure both by itself and after a learned potential has taken the relaxation's first steps. No distortion of lower symmetry was looked for, except any that an order of spins or orbitals brings, so the crystal may be unstable against one.", "Through its 5 Br and 1 Cl, Hg shares edges with 4 Hg. That count leaves out K.", "The strongest bonds, judged by their lengths, form layers, and the shortest contact between those is Hg–Br at 3.35 Å.", "No moments survive from a start with parallel spins.", "The band gap is indirect, from the zone-boundary point k = (0.5, 0, −0.5) to Γ. The least direct gap lies at a point near k = (0.02, 0, −0.11). Here k is in the reciprocal axes of the conventional cell."]}, "run_times": {"relaxation_and_ground_state": ["The learned potential PET-MAD, first guess at the structure, which DFT may not use (10 atoms): 12 s on 4 vCPUs (AMD EPYC).", "r²SCAN+rVV10 single point, 3 runs (10 atoms): from 10 s (24 k-points) to 20 s (32 k-points, spin-polarised) on 4 vCPUs (Intel Xeon), summing to 48 s.", "r²SCAN+rVV10 relaxation, 3 runs (10 atoms): from 13 s (140 k-points, 2 steps) to 21 s (32 k-points, 10 steps) on 16 vCPUs (Intel Xeon), summing to 52 s.", "r²SCAN+rVV10 relaxation (10 atoms, 24 k-points, 5 steps): 17 s on 4 vCPUs (Intel Xeon).", "r²SCAN+rVV10 single point with band energies (10 atoms, 32 k-points, bands at 89 k-points): 22 s on 16 vCPUs (Intel Xeon).", "r²SCAN+rVV10 single point with band energies, 2 runs (10 atoms, 32 k-points, bands at 10 k-points): 11 to 16 s each on 4 vCPUs (Intel Xeon).", "r²SCAN+rVV10+SOC single point with band energies (10 atoms, 24 k-points, bands at 15 k-points): 9 s on 16 vCPUs (Intel Xeon).", "Together these used 29 vCPU-minutes."]}}